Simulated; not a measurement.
{"formula": "NbV2Pt", "space_group": "P4_2/mmc", "property": "a calculation that gave no result", "of": {"calculation": "magnetocrystalline anisotropy", "settings": {"functional": "r2SCAN", "self-consistent": false}}, "method": {"name": "magnetocrystalline anisotropy, for the crystal as relaxed in r²SCAN", "program": "dft"}, "notes": ["The remaining notes are on the crystal's structure and ground state.", "r²SCAN can give a metal moments that are too large, or that the real one lacks, and can choose the wrong order."], "structure": {"cell": {"a": 4.929, "c": 5.013}, "sites": [["Nb", "2e", 0, 0, 0.25], ["V", "4k", 0.251, 0.5, 0.5], ["Pt", "2c", 0, 0.5, 0]], "relaxed_in": "r²SCAN", "starting_structure": "a calculated one from the Open Quantum Materials Database"}, "ground_state": {"method": "r²SCAN", "program": "dft", "energy_above_hull_meV_per_atom": 45, "magnetic_order": "antiferromagnetic"}, "notes_on_the_results": {"notes": ["The anisotropy is not settled, since the spins' response to spin–orbit coupling comes out unstable. An unstable response may be the method's fault, or the calculated collinear order may be no minimum."]}, "run_times": {"this_calculation": ["r²SCAN single point with force-theorem magnetic anisotropy, stopped by an error, 3 runs (8 atoms, 384 k-points, spin-polarised): 53 s to 1.9 min each on 16 vCPUs (Intel Xeon), summing to 3.8 min."]}}